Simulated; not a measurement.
{"formula": "RbKAgBr3", "space_group": "P2_1/m", "property": "relaxed structure and formation energy", "method": {"name": "r²SCAN+rVV10", "program": "dft"}, "notes": ["A learned potential took the relaxation's first steps, and DFT finished it. No distortion of lower symmetry was looked for, except any that an order of spins or orbitals brings, so the crystal may be unstable against one.", "The hull is built from a list of measured and predicted phases of these elements, in the same method. Most of those were relaxed by a learned potential and then loosely by DFT, which in a few left the potential's cell as it was.", "In our tests the cohesive energies of 22 transition metals missed by 0.4 eV per atom on average, and a compound carries its elements' errors in proportion.", "A label such as Br1 counts that element's sites, in the structure's order.", "The formation energy is relative to bcc Rb, bcc K, fcc Ag and solid Br₂.", "Our list of phases has no other structure of this formula, so none was compared.", "r²SCAN+rVV10 puts Cu's and Ag's filled d levels too high, so such a compound's gap is typically 1 to 2 eV too narrow, and can close."], "structure": {"cell": {"a": 9.658, "b": 4.468, "c": 9.949, "beta": 102.94}, "sites": [["Rb", "2e", 0.188, 0.25, 0.2196], ["K", "2e", 0.6584, 0.25, 0.1519], ["Ag", "2e", 0.0803, 0.25, 0.5842], ["Br", "2e", 0.0946, 0.25, 0.8549], ["Br", "2e", 0.5683, 0.25, 0.8221], ["Br", "2e", 0.7874, 0.25, 0.4897]], "relaxed_in": "r²SCAN+rVV10", "before_relaxation": {"source": "a calculated one from the Alexandria database", "space_group": "P2_1/m", "cell": {"a": 9.872, "b": 4.597, "c": 10.448, "beta": 101.45}, "sites": [["Rb", "2e", 0.1837, 0.25, 0.2072], ["K", "2e", 0.6507, 0.25, 0.1545], ["Ag", "2e", 0.0836, 0.25, 0.5885], ["Br", "2e", 0.0971, 0.25, 0.8472], ["Br", "2e", 0.5789, 0.25, 0.8351], ["Br", "2e", 0.798, 0.25, 0.4898]]}}, "values": {"formation_energy_eV_per_atom": -1.435, "energy_above_hull_meV_per_atom": 38, "cohesive_energy_eV_per_atom": 3.0, "band_gap_eV": 2.93, "gap_is_direct": true, "least_direct_gap_eV": 2.93, "density_g_per_cm3": 3.75, "volume_Å3_per_atom": 34.87, "magnetic_order": "none", "dimensions_of_bonding": 3, "is_polar": false, "nearest_neighbours_Å": {"Ag–Br": 2.66, "K–Br": 3.18, "Rb–Br": 3.34}, "neighbours": {"Rb": "7 Br at 3.34 to 3.62 Å", "K": "6 Br at 3.18 to 3.31 Å [KBr₆ octahedron, angles 85 to 93°]", "Ag": "4 Br (1 at 2.66, 2 at 2.75 and 1 at 2.77 Å) and 2 Ag at 3.01 Å [AgBr₄ tetrahedron, angles 99 to 114°]", "Br1": "1 Ag at 2.66 Å, 2 K at 3.28 Å and 3 Rb (2 at 3.48 and 1 at 3.54 Å)", "Br2": "3 K (2 at 3.18 and 1 at 3.20 Å) and 2 Rb at 3.34 Å", "Br3": "3 Ag (2 at 2.75 and 1 at 2.77 Å), 1 K at 3.31 Å and 2 Rb at 3.62 Å"}, "shortest_distances_of_other_pairs_Å": {"K–Ag": 3.91, "Rb–Ag": 3.99}, "lowest_mixture_of_other_formulas": [{"formula": "Rb2AgBr3", "space_group": "Pnma", "share_of_atoms": 0.5, "formation_energy_eV_per_atom": -1.481, "structure_is_from": "the Materials Project"}, {"formula": "KBr", "space_group": "Fm-3m", "share_of_atoms": 0.333, "formation_energy_eV_per_atom": -1.979, "structure_is_from": "the Materials Project"}, {"formula": "AgBr", "space_group": "Fm-3m", "share_of_atoms": 0.167, "formation_energy_eV_per_atom": -0.436, "structure_is_from": "the Materials Project"}], "energy_above_that_mixture_meV_per_atom": 38}, "notes_on_the_results": {"notes": ["Through its 4 Br, Ag shares edges with 2 Ag, and corners with 2 Ag (Ag–Br–Ag 108°). That count leaves out Rb and K.", "No moments survive from a start with parallel spins.", "The band gap is direct, at Γ."], "on_the_method": {"known_error": "On compounds with a large volume per atom in our tests, it missed measured formation enthalpies by 0.06 eV per atom and volumes by 1.7% on average. Its competing phases and elements may have used any of our builds. Put on one zero, their energies agreed within 0.13 meV per atom in nine of ten, but about one magnetic run in fifty ended in another state."}}, "run_times": {"relaxation_and_ground_state": ["The learned potential PET-MAD, first guess at the structure, which DFT may not use (12 atoms): 16 s on 4 vCPUs (Intel Xeon).", "r²SCAN+rVV10 single point (12 atoms, 24 k-points, spin-polarised): 18 s on 4 vCPUs (Intel Xeon).", "r²SCAN+rVV10 single point (12 atoms, 90 k-points): 13 s on 16 vCPUs (Intel Xeon).", "r²SCAN+rVV10 relaxation (12 atoms, 24 k-points, 7 steps): 14 s on 16 vCPUs (Intel Xeon).", "r²SCAN+rVV10 single point with band energies, 2 runs (12 atoms, 30 k-points): 4 s (bands at 21 k-points) and 33 s (bands at 68 k-points) on 16 vCPUs.", "Together these used 19 vCPU-minutes."]}}